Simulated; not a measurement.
{"material": "monolayer BiOI on RhTe₂", "family": "contacts to monolayer semiconductors", "design": {"channel": "BiOI", "contact": "RhTe2", "face": null}, "system": "monolayer BiOI on RhTe₂", "channel": "BiOI", "contact": "RhTe₂", "contact_structure": "1T", "contact_face": "(0001)", "method": "One unstrained sheet on a slab of the contact, relaxed in r²SCAN+rVV10 by our DFT code, with 0.1 eV of Gaussian smearing, from a structure that the learned potential PET-MAD had chosen and relaxed. The Fermi level and the electrostatic potential are from r²SCAN+rVV10 single points in our DFT code. The work of separation is from r²SCAN+rVV10 single points on the whole and its two parts, in our DFT code. The free sheet's HSE06 band edges, from our DFT code, with spin–orbit shifts from HSE06 runs with and without the coupling in our DFT code, are placed by the electrostatic potential at the sheet's innermost atoms. The values are the cells' weighted mean. The check against measurements used spin–orbit shifts from r²SCAN+rVV10 in VASP, and wasn't repeated with the shifts that are used here.", "check_against_measurements": {"summary": "Against published spectra of 18 monolayers on clean conductors (such as those of Bruix et al.), hole barriers were 0.20 eV off (root mean square, and 0.64 at worst), and the change from one channel to another 0.13 eV off, while three monolayer transistors' electron barriers (Xing et al. and Liu et al.) were 0.16 to 0.63 eV under the calculated ones. The change from one contact to another is much less sure: in those spectra it was 0.23 eV off, no better than predicting no change (0.20), and in devices, mostly of thicker flakes that were calculated as one sheet, it was 0.34 eV off against 0.42, a gain that rests on one laboratory's series, with only 5 of 14 large calculated changes measured at half their size or more. One more measured contact gave no result, as its relaxation didn't settle. A later comparison, with one spectrum each of MoSSe, WSSe, PtTe₂, phosphorene, arsenene and PbI₂ (such as that of Sakano et al.), was worse: their hole barriers were 0.38 eV off (0.73 for phosphorene), and a change of channel 0.41 eV, against 0.73 for predicting none. Beyond those, only the dichalcogenides of Mo and W, PtSe₂, InSe and GaSe were compared. The other properties, the metallic compounds and most of the other contacts weren't.", "properties": {"electron barrier": {"bar": "missed, with an error of 0.23 eV in a change of contact in spectra, against 0.20 for predicting no change, though it met the bar in devices and, over all the spectra, for a change of channel", "least_change_taken_as_resolved": "0.45 eV"}, "hole barrier": {"bar": "missed, with an error of 0.23 eV in a change of contact in spectra, against 0.20 for predicting no change, though it met the bar in devices and, over all the spectra, for a change of channel", "least_change_taken_as_resolved": "0.45 eV"}}, "failed": {"a barrier's change between two contacts, against spectra": "an error in a change of 0.23 eV, against a bar of 0.40 and 0.20 for predicting no change, though it beat that against devices"}}, "limits": "This is an ideal, clean and static contact to an undoped sheet, unlike a metal that is evaporated straight onto one. The free sheet's edges are moved rigidly, which leaves out the contact's screening of the gap and the mixing of their states. Barriers read from transistors can be far lower. Only pure Fe, Co and Ni have spin, and no charge density wave is looked for, though a contact's free top layer can relax into one. The sheet can shift one thin slab's work function by up to about 0.3 eV.", "definitions": "The electron barrier is the sheet's conduction edge less the Fermi level, and the hole barrier the Fermi level less its valence edge. The spacing is between the two facing planes of atoms. The work of separation parts the two without letting either relax.", "free_sheet": {"structure": "matlockite type", "lattice_A": [3.984, 3.984], "ionisation_energy_eV": 6.767, "electron_affinity_eV": 4.824}, "values": {"electron_barrier_eV": 0.113, "hole_barrier_eV": 1.83, "work_function_of_slab_underside_eV": 5.193, "vacuum_level_change_on_adding_sheet_eV": -0.225, "rigid_work_of_separation_J_per_m2": 0.239, "spacing_between_outer_planes_A": 3.604}, "cells": [{"contact_thickness": "2 layers", "contact_strains": [0.0163, -0.022], "area_A2": 79.38, "weight": 1, "values": {"electron_barrier_eV": 0.113, "hole_barrier_eV": 1.83, "work_function_of_slab_underside_eV": 5.193, "vacuum_level_change_on_adding_sheet_eV": -0.225, "rigid_work_of_separation_J_per_m2": 0.239, "spacing_between_outer_planes_A": 3.604}, "largest_force_eV_per_A": 0.015, "structure_from_learned_potential": {"cell_A": [[3.984, 0.0, 0.0], [0.0, 19.922, 0.0], [0.0, 0.0, 31.982]], "symbols": ["Bi", "I", "Bi", "O", "O", "I", "Bi", "I", "Bi", "O", "O", "I", "Bi", "I", "Bi", "O", "O", "I", "Bi", "I", "Bi", "O", "O", "I", "Bi", "I", "Bi", "O", "O", "I", "Te", "Te", "Te", "Te", "Te", "Te", "Rh", "Rh", "Rh", "Rh", "Rh", "Rh", "Te", "Te", "Te", "Te", "Te", "Te", "Te", "Te", "Te", "Te", "Te", "Te", "Rh", "Rh", "Rh", "Rh", "Rh", "Rh", "Te", "Te", "Te", "Te", "Te", "Te"], "positions_A": [[2.532, 5.366, 23.109], [4.524, 7.364, 24.977], [4.518, 7.359, 20.672], [2.536, 7.358, 21.889], [4.521, 5.365, 21.88], [2.504, 5.373, 18.761], [2.532, 9.356, 23.112], [4.521, 11.351, 24.976], [4.521, 11.351, 20.671], [2.531, 11.352, 21.88], [4.529, 9.358, 21.883], [2.59, 9.336, 18.795], [2.533, 13.348, 23.11], [4.519, 15.334, 24.976], [4.522, 15.334, 20.666], [2.529, 15.335, 21.878], [4.518, 13.346, 21.878], [2.469, 13.353, 18.753], [2.531, 17.335, 23.108], [4.525, 19.319, 24.976], [4.516, 19.324, 20.666], [2.536, 19.324, 21.886], [4.527, 17.33, 21.881], [2.576, 17.36, 18.787], [2.532, 21.319, 23.106], [4.517, 23.302, 24.982], [4.523, 23.304, 20.655], [2.526, 23.302, 21.872], [4.522, 21.318, 21.878], [2.518, 21.306, 18.754], [1.982, 16.451, 15.267], [0.046, 13.172, 15.273], [1.977, 9.878, 15.235], [0.02, 6.561, 15.332], [2.005, 3.23, 15.35], [0.025, -0.123, 15.376], [-0.01, 15.412, 13.858], [2.039, 12.13, 13.861], [-0.016, 8.778, 13.88], [2.014, 5.469, 13.942], [0.012, 2.128, 13.977], [2.017, 18.745, 13.957], [1.985, 14.371, 12.458], [0.044, 11.035, 12.488], [1.98, 7.693, 12.503], [0.021, 4.378, 12.568], [2.006, 1.077, 12.57], [0.024, 17.705, 12.539], [1.992, 16.602, 9.799], [0.0, 13.282, 9.799], [1.992, 9.961, 9.799], [0.0, 6.641, 9.799], [1.992, 3.32, 9.799], [0.0, 0.0, 9.799], [0.0, 15.495, 8.42], [1.992, 12.175, 8.42], [0.0, 8.854, 8.42], [1.992, 5.534, 8.42], [0.0, 2.214, 8.42], [1.992, 18.816, 8.42], [1.992, 14.388, 7.0], [0.0, 11.068, 7.0], [1.992, 7.748, 7.0], [0.0, 4.427, 7.0], [1.992, 1.107, 7.0], [0.0, 17.709, 7.0]]}, "structure_after_dft": {"cell_A": [[3.984, 0.0, 0.0], [0.0, 19.922, 0.0], [0.0, 0.0, 31.982]], "symbols": ["Bi", "I", "Bi", "O", "O", "I", "Bi", "I", "Bi", "O", "O", "I", "Bi", "I", "Bi", "O", "O", "I", "Bi", "I", "Bi", "O", "O", "I", "Bi", "I", "Bi", "O", "O", "I", "Te", "Te", "Te", "Te", "Te", "Te", "Rh", "Rh", "Rh", "Rh", "Rh", "Rh", "Te", "Te", "Te", "Te", "Te", "Te", "Te", "Te", "Te", "Te", "Te", "Te", "Rh", "Rh", "Rh", "Rh", "Rh", "Rh", "Te", "Te", "Te", "Te", "Te", "Te"], "positions_A": [[2.531, 5.363, 23.132], [4.526, 7.362, 24.983], [4.517, 7.356, 20.692], [2.534, 7.356, 21.915], [4.52, 5.363, 21.911], [2.509, 5.363, 18.826], [2.529, 9.35, 23.13], [4.522, 11.35, 24.979], [4.524, 11.348, 20.693], [2.53, 11.35, 21.908], [4.527, 9.354, 21.91], [2.569, 9.334, 18.861], [2.532, 13.343, 23.131], [4.522, 15.331, 24.978], [4.526, 15.33, 20.686], [2.529, 15.33, 21.902], [4.518, 13.341, 21.905], [2.49, 13.343, 18.82], [2.529, 17.33, 23.123], [4.526, 19.314, 24.98], [4.514, 19.321, 20.682], [2.534, 19.32, 21.908], [4.526, 17.324, 21.904], [2.562, 17.349, 18.843], [2.53, 21.31, 23.126], [4.519, 23.298, 24.987], [4.53, 23.302, 20.681], [2.525, 23.3, 21.904], [4.521, 21.312, 21.906], [2.522, 21.306, 18.82], [1.956, 16.443, 15.185], [0.035, 13.161, 15.18], [1.971, 9.882, 15.147], [0.028, 6.579, 15.27], [1.995, 3.237, 15.291], [0.011, -0.131, 15.31], [-0.034, 15.408, 13.787], [2.025, 12.126, 13.772], [-0.019, 8.773, 13.797], [2.017, 5.476, 13.888], [0.005, 2.13, 13.923], [2.0, 18.75, 13.892], [1.955, 14.373, 12.386], [0.034, 11.029, 12.41], [1.971, 7.69, 12.438], [0.026, 4.381, 12.529], [1.996, 1.084, 12.526], [0.009, 17.704, 12.483], [1.992, 16.602, 9.807], [0.0, 13.282, 9.807], [1.992, 9.961, 9.807], [0.0, 6.641, 9.807], [1.992, 3.32, 9.807], [0.0, 0.0, 9.807], [0.0, 15.495, 8.438], [1.992, 12.175, 8.438], [0.0, 8.854, 8.438], [1.992, 5.534, 8.438], [0.0, 2.214, 8.438], [1.992, 18.816, 8.438], [1.992, 14.388, 7.024], [0.0, 11.068, 7.024], [1.992, 7.748, 7.024], [0.0, 4.427, 7.024], [1.992, 1.107, 7.024], [0.0, 17.709, 7.024]]}}], "notes_on_the_results": {"notes": ["the contact's top layer has distorted, by up to 0.09 Å, as in a charge density wave that fits this cell or by the sheet's pull, while the slab's bottom was held flat, so the barriers and the step in the vacuum level include any change that this makes in the contact"]}, "run_times": ["starting structure from the learned potential PET-MAD (66 atoms): 17 s on 16 vCPUs (AMD EPYC).", "r²SCAN+rVV10 relaxation in our DFT code (66 atoms): 633 s on 16 vCPUs (AMD EPYC).", "r²SCAN+rVV10 single point in our DFT code (66 atoms): 168 s on 16 vCPUs (AMD EPYC).", "r²SCAN+rVV10 single points on the whole and its two parts in our DFT code (66 atoms): 294 s on 16 vCPUs (AMD EPYC).", "HSE06 run on the free sheet of BiOI for its spin–orbit shifts, without the coupling, started from r²SCAN, in our DFT code (6 atoms): 30 s on 16 vCPUs (Intel Xeon).", "HSE06 run on the free sheet of BiOI for its spin–orbit shifts, with the coupling, started from r²SCAN, in our DFT code (6 atoms): 369 s on 16 vCPUs (Intel Xeon)."]}